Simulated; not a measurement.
{"formula": "ScMgZrIn", "space_group": "Pmmm", "property": "relaxed structure and formation energy", "method": {"name": "r²SCAN", "program": "dft", "known_error": "On alloys and other crystals with few anions or none in our tests, it missed measured formation enthalpies by 0.05 eV per atom and volumes by 1.5% on average. Its competing phases and elements may have used any of our builds. Put on one zero, their energies agreed within 0.13 meV per atom in nine of ten, but about one magnetic run in fifty ended in another state."}, "notes": ["A learned potential took the relaxation's first steps, and DFT finished it. No distortion of lower symmetry was looked for, except any that an order of spins or orbitals brings, so the crystal may be unstable against one.", "The hull is built from a list of measured and predicted phases of these elements, in the same method. Most of those were relaxed by a learned potential and then loosely by DFT, which in a few left the potential's cell as it was.", "In our tests the cohesive energies of 22 transition metals missed by 0.4 eV per atom on average, and a compound carries its elements' errors in proportion.", "The states at the Fermi level are averaged over about 0.1 eV.", "Our list of phases has no other structure of this formula, so none was compared.", "r²SCAN can give a metal moments that are too large, or that the real one lacks, and can choose the wrong order."], "caution": "Some of these results are doubtful; see the notes after them.", "values": {"formation_energy_eV_per_atom": -0.304, "energy_above_hull_meV_per_atom": 19, "cohesive_energy_eV_per_atom": 3.76, "band_gap_eV": 0.0, "states_at_fermi_level_per_eV_per_atom": 0.47, "unenhanced_sommerfeld_coefficient_mJ_per_K2_per_mol_of_atoms": 1.1, "density_g_per_cm3": 5.14, "volume_Å3_per_atom": 22.21, "magnetic_order": "antiferromagnetic", "kind_of_order_is_decided_in_this_method": false, "net_moment_μB_per_formula_unit": 0.0, "dimensions_of_bonding": 3, "is_polar": false, "nearest_neighbours_Å": {"Sc–Mg": 3.14, "Zr–In": 3.14}, "neighbours": {"Sc": "4 Mg at 3.14 Å, 4 In at 3.16 Å and 4 Zr at 3.17 Å [cuboctahedron]", "Mg": "4 Sc at 3.14 Å, 4 Zr at 3.16 Å and 4 In at 3.17 Å [cuboctahedron]", "Zr": "4 In at 3.14 Å, 4 Mg at 3.16 Å and 4 Sc at 3.17 Å [cuboctahedron]", "In": "4 Zr at 3.14 Å, 4 Sc at 3.16 Å and 4 Mg at 3.17 Å [cuboctahedron]"}, "lowest_mixture_of_other_formulas": [{"formula": "Sc5MgIn3", "space_group": "P6_3/mcm", "share_of_atoms": 0.45, "formation_energy_eV_per_atom": -0.46, "structure_is_from": "OQMD"}, {"formula": "Zr3In", "space_group": "Pm-3m", "share_of_atoms": 0.3, "formation_energy_eV_per_atom": -0.298, "structure_is_from": "the Materials Project"}, {"formula": "Mg", "share_of_atoms": 0.15}, {"formula": "Mg2ZrIn", "space_group": "P4/mmm", "share_of_atoms": 0.1, "formation_energy_eV_per_atom": -0.262, "structure_is_from": "Alexandria"}], "energy_above_that_mixture_meV_per_atom": 19}, "structure": {"cell": {"a": 4.417, "b": 4.452, "c": 4.519}, "sites": [["Sc", "1a", 0, 0, 0], ["Mg", "1f", 0.5, 0.5, 0], ["Zr", "1g", 0, 0.5, 0.5], ["In", "1d", 0.5, 0, 0.5]], "relaxed_in": "r²SCAN", "before_relaxation": {"source": "a calculated one from the Alexandria database", "space_group": "Pmmm", "cell": {"a": 4.35, "b": 4.481, "c": 4.55}, "sites": [["Sc", "1a", 0, 0, 0], ["Mg", "1f", 0.5, 0.5, 0], ["Zr", "1g", 0, 0.5, 0.5], ["In", "1d", 0.5, 0, 0.5]]}}, "notes_on_the_results": {"notes": ["The formation energy is relative to hcp Sc (ferromagnetic in r²SCAN, unlike the real metal; the moments lower that metal by about 40 meV per Sc atom), hcp Mg, ω-Zr (lower in r²SCAN than its usual form) and tetragonal In.", "The magnetic order is undecided, since the lowest states are too close to rank with confidence."]}, "run_times": {"relaxation_and_ground_state": ["The learned potential PET-MAD, first guess at the structure, which DFT may not use (4 atoms): 11 s on 4 vCPUs (Intel Xeon).", "r²SCAN single point, 15 runs: from 4 s (4 atoms, 360 k-points, light settings) to 15 s (8 atoms, 180 k-points, spin-polarised, light settings) on 4 vCPUs (AMD EPYC), summing to 2.5 min.", "r²SCAN single point (8 atoms, 1,210 k-points, spin-polarised): 20 s on 16 vCPUs (AMD EPYC).", "r²SCAN relaxation, 4 runs (spin-polarised): from 10 s (4 atoms, 400 k-points, 5 steps) to 25 s (4 atoms, 2,420 k-points, 5 steps) on 16 vCPUs (AMD EPYC), summing to 81 s.", "r²SCAN single point with band energies (8 atoms, 1,210 k-points, bands at 212 k-points, spin-polarised): 21 s on 16 vCPUs (AMD EPYC).", "Together these used 43 vCPU-minutes."]}}